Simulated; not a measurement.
{"formula": "MnRuSi", "space_group": "Pnma", "property": "orbital make-up of the electronic states", "method": {"name": "r²SCAN, with Löwdin's projections of the states", "program": "our DFT code", "known_error": "In our tests on 61 crystals, our DFT code and VASP agreed within 0.05 eV on a centre and 1 point on a share nine times in ten, but another choice of orbitals often changes a share by 10 to 60% of itself, and typically moves a centre by 0.1 eV, or by 0.3 for an early metal's d and 0.7 for a metal's p."}, "notes": ["Our DFT code projects the states on free atoms' orbitals, made orthogonal by Löwdin's method, and our own script averages over energy, so counts and shares are approximate.", "A shell's centre is the mean energy of the middle 80% of its filled states, over all its element's atoms, and its marks are the means around their 10% and 90% points. Its count includes its share of the bonds, so a formally empty shell has one too.", "Energies are from the Fermi level, and states are counted down to −12 eV, or −17 for Si 3p. A shell may have gaps between its marks, so its centre is a mean and needn't be a level. Weight in a distant band can pull a mark far out, and the centre too.", "Densities of states are of both spins, and are converged to about 5%, except beside narrow peaks and in dips. Those at the Fermi level are averaged over about 0.1 eV, so beside a steep edge they take in its tail.", "The rest of the states lies in shells that aren't named, such as most elements' outer s, or in no orbital, as between the atoms. Most metals' empty p shells aren't projected on, so their neighbours' counts and shares take in part of that weight.", "The remaining notes are on the crystal's structure and ground state.", "r²SCAN can give a metal moments that are too large, or that the real one lacks, and can choose the wrong order.", "r²SCAN's large moments on Mn made several metals' volumes over 5% too large in our tests."], "caution": "The crystal's structure or ground state is in some doubt; see the notes after the results.", "values": {"filled_shells": {"Mn 3d": {"electrons_per_atom": 5.5, "centre_eV": -3.05, "lower_mark_eV": -4.8, "upper_mark_eV": -1.3}, "Ru 4d": {"electrons_per_atom": 7.6, "centre_eV": -2.77, "lower_mark_eV": -5.5, "upper_mark_eV": -0.8}, "Si 3p": {"electrons_per_atom": 2.9, "centre_eV": -4.03, "lower_mark_eV": -6.0, "upper_mark_eV": -1.1}}, "states_at_the_fermi_level_per_eV_per_atom": 0.41, "mean_states_per_eV_per_atom_in_ranges_from_the_fermi_level": {"−1.5 to 0 eV": 0.71, "−0.3 to 0 eV": 0.42, "0 to 0.3 eV": 0.3, "0 to 1.5 eV": 0.51}, "shares_at_the_fermi_level_percent": {"Ru 4d": 40, "Mn 3d": 24, "Si 3p": 22, "the rest": 14}, "states_at_the_fermi_level_per_eV_per_atom_of_its_element": {"Mn 3d": 0.3, "Ru 4d": 0.5, "Si 3p": 0.27}}, "structure": {"cell": {"a": 6.189, "b": 3.89, "c": 6.983}, "sites": [["Mn", "4c", 0.0217, 0.25, 0.1822], ["Ru", "4c", 0.1619, 0.25, 0.562], ["Si", "4c", 0.2813, 0.25, 0.8816]], "relaxed_in": "r²SCAN", "starting_structure": "a calculated one from the Alexandria database"}, "ground_state": {"method": "r²SCAN", "program": "our DFT code", "energy_above_hull_meV_per_atom": 0, "magnetic_order": "antiferromagnetic"}, "notes_on_the_results": {"notes": ["Within 1.5 eV of the Fermi level the density of states, per eV and atom and averaged over about 0.1 eV, is highest (1.20) at the upper end of that range. Within 1.5 eV of the Fermi level it is lowest (0.20) at +0.35 eV.", "The remaining notes are on the crystal's structure and ground state.", "The crystal's relaxation moved far from the starting structure."]}, "run_times": {"this_property": ["Our DFT code, r²SCAN single point with density of states (12 atoms, 270 k-points, 1,870-point k-mesh for the density of states, spin-polarised): 1.9 min on 16 vCPUs (AMD EPYC)."]}}